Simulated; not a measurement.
{"formula": "TaPd5Pt6", "space_group": "Immm", "property": "electric field gradients and quadrupole couplings", "method": {"name": "r²SCAN", "program": "our DFT code", "known_error": "These runs use's own PAW data, which differ from the ground state's."}, "notes": ["The gradients are for atoms at rest. Vzz is the tensor's principal value of largest size. A coupling is the size of eQVzz/h, for the isotope's tabulated quadrupole moment Q (Stone, IAEA, INDC(NDS)-0833, 2021). A site's number counts its element's sites in the structure's order.", "Spin–orbit coupling is left out, which can move the gradients at and beside Ta and Pt. In our tests it moved some heavy elements' by next to nothing, and Bi's in Bi₂Se₃ by over half."], "caution": "Some of these results are doubtful; see the notes after them.", "values": {"sites": {"Ta": {"Vzz_1e21_V_per_m2": -5.55, "asymmetry": 0.37, "isotope": "181Ta", "quadrupole_coupling_size_MHz": 426, "highest_NQR_line_MHz": 89.9}, "Pd1": {"Vzz_1e21_V_per_m2": 1.88, "asymmetry": 0.58, "isotope": "105Pd", "quadrupole_coupling_size_MHz": 30.0, "highest_NQR_line_MHz": 8.49}, "Pd2": {"Vzz_1e21_V_per_m2": 2.04, "asymmetry": 0.42, "isotope": "105Pd", "quadrupole_coupling_size_MHz": 32.5, "highest_NQR_line_MHz": 9.45}, "Pd3": {"Vzz_1e21_V_per_m2": -3.34, "asymmetry": 0.42, "isotope": "105Pd", "quadrupole_coupling_size_MHz": 53.3, "highest_NQR_line_MHz": 15.5}, "Pt1": {"Vzz_1e21_V_per_m2": -4.92, "asymmetry": 0.28, "Vzz_axis": "along c"}, "Pt2": {"Vzz_1e21_V_per_m2": 5.08, "asymmetry": 0.13, "Vzz_axis": "along its bonds to Pd and Ta"}}}, "structure": {"cell": {"a": 3.914, "b": 7.93, "c": 11.762}, "sites": [["Ta", "2a", 0, 0, 0], ["Pd", "2d", 0.5, 0, 0.5], ["Pd", "4i", 0, 0, 0.3363], ["Pd", "4j", 0.5, 0, 0.1658], ["Pt", "4h", 0, 0.2581, 0.5], ["Pt", "8l", 0, 0.2458, 0.1655]], "relaxed_in": "r²SCAN", "starting_structure": "a calculated one from the Alexandria database"}, "ground_state": {"method": "r²SCAN", "program": "our DFT code", "energy_above_hull_meV_per_atom": 0, "magnetic_order": "none"}, "notes_on_the_results": {"notes": ["By Löwdin's projections in our DFT code, Pt1's d orbitals hold 8.95 electrons, and dxy + dx²−y² − (dxz + dyz)/2 − dz² is −0.01, with z along the axis of Vzz; Pt2's d orbitals hold 8.97 electrons, and dxy + dx²−y² − (dxz + dyz)/2 − dz² is +0.05, with z along the axis of Vzz. These counts move charge from anions to cations, so they compare only between sites with like neighbours, and to about 0.03 electron. A positive imbalance makes Vzz more positive, but uneven p orbitals, which aren't counted, often outweigh it.", "The gradient at Pd1, Pd2, Pd3, Pt1 and Pt2 is what is left of large parts that cancel. In our repeats of gradients over 0.3 × 10²¹ V/m² that passed our other checks, our DFT code's and VASP's sizes differed by over a quarter at 3 of 36 sites of Pd.", "At Ta, Pd1, Pd2 and Pd3, a coarser mesh of k-points may change the gradient by up to a quarter, or by 0.04 × 10²¹ V/m² where it is small.", "We haven't compared a gradient at Pt1 and Pt2 with measurement, so the known error doesn't cover it."]}, "run_times": {"this_property": ["Our DFT code, r²SCAN single point with electric field gradients (12 atoms, 1,080 k-points): 3.4 min on 4 vCPUs (Intel Xeon).", "Our DFT code, r²SCAN single point with electric field gradients on a coarser k-mesh as a check (12 atoms, 540 k-points): 96 s on 4 vCPUs (Intel Xeon).", "Our DFT code, r²SCAN single point (12 atoms, 540 k-points): 17 s on 16 vCPUs (AMD EPYC).", "Together these used 24 vCPU-minutes."]}}